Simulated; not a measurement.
{"formula": "AgAu(CN)4", "space_group": "P2/c", "property": "point defect", "of": {"defect": "N vacancy", "site_is_one_of": [["N", "4g", 0.1916, 0.4282, 0.1498], ["N", "4g", 0.2477, 0.0266, 0.8628]]}, "method": {"name": "r²SCAN supercell at one k-point, searched from several starting structures in PBEsol, corrected for its size, and set against HSE06's band edges", "program": "VASP 6.6.1, with our DFT code for the band edges and the permittivity, and pydefect 0.10.1 for the correction", "known_error": "Seven anion vacancies' levels were 0.6 eV from measured ones on average; formation energies were 0.5 eV off for Schottky and Frenkel pairs, nearly all in halides, and a like calculation of neutral oxygen vacancies was 0.8 eV off."}, "notes": ["Charges from +3 to −3 were calculated, in a supercell of 80 atoms whose images lie 12.1 Å apart. There, at one mean-value k-point, away from Γ, VASP relaxed 18 defect structures with PBEsol, and then, with r²SCAN, the best at each charge that the defect held. A relaxation stops, often at its first step in the second functional, once it is predicted to gain under 4 meV more in the first or 8 meV in the second, and that gain is counted. One that runs out of steps may have up to 50 meV left. The size correction (after Kumagai and Oba) uses a static permittivity of 3.8 to 4.0 by axis.", "The band edges are HSE06's, by our DFT code, 4.1 eV apart. Aligned by the mean electrostatic potential, HSE06's valence-band top lies 0.79 eV below r²SCAN's, and its conduction-band bottom 0.40 eV above r²SCAN's, whose gap is 2.88 eV with the supercell's settings. These values leave out spin–orbit coupling, which narrows the ground state's gap by 0.07 eV. Unless it is said below, a deep level stays put while those edges move, so its depth changes by that edge's shift.", "Each charge's spin was chosen at a k-point that splits degenerate levels, and in PBEsol unless another came close there, so a higher one may be the true one. Only the nearest neighbours are listed, so longer bonds may be left out.", "The remaining notes are on the crystal's structure and ground state.", "The gap in r²SCAN is typically 20 to 30% too narrow, by our tests."], "caution": "Some of these results are doubtful; see the notes after them.", "values": {"stable_charges": null, "transition_levels": null, "formation_energy_with_fermi_level_at_valence_band_top_eV": null, "formation_energy_with_fermi_level_in_mid_gap_eV": null}, "structure": {"cell": {"a": 6.072, "b": 5.245, "c": 13.075, "beta": 109.3}, "sites": [["Ag", "2e", 0, 0.2645, 0.25], ["Au", "2b", 0.5, 0.5, 0], ["C", "4g", 0.3043, 0.4578, 0.095], ["C", "4g", 0.3368, 0.2043, 0.9109], ["N", "4g", 0.1916, 0.4282, 0.1498], ["N", "4g", 0.2477, 0.0266, 0.8628]], "relaxed_in": "r²SCAN", "starting_structure": "a calculated one from the Materials Cloud three-dimensional crystals database, as copied in the data set Massive Atomic Diversity"}, "ground_state": {"method": "r²SCAN", "program": "our DFT code", "energy_above_hull_meV_per_atom": 586, "magnetic_order": "none"}, "notes_on_the_results": {"notes": ["The defect's levels aren't settled, since at a charge of +3 and +2 a run didn't finish or didn't settle, and at a charge of +1, 0, −1 and −3 the whole cell rearranged. Started from the same rearrangement, the perfect supercell gains nothing that matters in PBEsol, so the rearrangement is the defect's own, and reaches too far for this cell.", "The study goes on without counting those runs of the defect, so none of the numbers below is settled. That leaves no calculated state at a charge of +3, +2, +1 and −3, though one there may be stable. It may lie far lower, so any formation energy below may be far too high, and any charge beyond those that were calculated is a guess. As the Fermi level rises through the gap, the defect's charge goes from 0 to −1, then −2. (0/−1) lies 3.33 eV above the valence-band top and 0.74 eV below the conduction-band bottom. (−1/−2) lies 3.62 eV above the valence-band top and 0.45 eV below the conduction-band bottom.", "At a charge of 0, with one unpaired electron and 61% of the atoms' spin on one C, one C atom nearby moves 1.6 Å away from the site, and then has 1 Au at 1.99 Å and 1 Ag at 2.11 Å. At a charge of −1, one Ag atom nearby moves 1.1 Å towards the site, and then has 1 C at 2.13 Å and 3 N at 2.25 to 2.37 Å, while one other Ag atom moves 0.6 Å away from the site. At a charge of −2, with one unpaired electron and 37% of the atoms' spin on one Au, one Ag atom nearby moves 1.0 Å towards the site, and then has 1 C at 2.16 Å and 3 N at 2.27 to 2.35 Å, while one other Ag atom moves 0.6 Å away from the site.", "Formation energy, not settled: 4.79 eV with the Fermi level in mid-gap (4.79 eV at the valence-band top and 3.60 eV at the conduction-band bottom), with a chemical potential, counted from the element at 0 K, of 0.00 eV for N. By these energies the crystal can't form from N₂ at 1000 K and 1 bar (−1.03 eV for N), so, of the growths that its competing phases allow, the one that needs the least of that gas is taken, whether or not it is the best. These energies put the crystal 580 meV per atom above its competing phases of other formulas, so it is taken as level with them, which narrows the chemical potentials' range or fixes them.", "At a charge of −1 the defect can capture a hole from the valence-band top, which frees 3.33 eV. Its luminescence isn't settled, since its levels aren't, so these numbers are only for information. The atoms then move, by 11.7 amu^½ Å in mass-weighted distance, and give 0.68 eV to phonons, so the emission peaks at 2.65 eV. Of that relaxation, 0.12 eV is the correction for the cell's size, mostly for the ions' polarisation beyond it. The motion and its forces are only those within the cell. By the forces that set off that motion, the phonons' mean energy is 29 meV, and so the Huang–Rhys factor is 23. That makes the band 0.33 eV wide at half its height in the cold, and 0.46 eV at 300 K. The two states' parabolas cross 2.6 eV up, which is the classical barrier to capture without light. Any error in HSE06's gap passes into these energies.", "At a charge of +3, +2, 0, −1 and −3 at least one starting structure didn't settle, or rearranged the whole cell, and is left out. It didn't settle on every site, so a lower one may have been missed. The spin isn't settled, since with three unpaired electrons the charge of −2 lies only about 0.07 eV higher than with one.", "These further numbers aren't settled. States at a charge of +1, 0, −1 and −3 aren't counted, since the whole cell rearranged. If they are counted, then by r²SCAN's own states, at +1, 0, −1, −2 and −3, (+1/0) lies 0.94 eV above the valence-band top, (0/−1) lies 1.21 eV below the conduction-band bottom and the uncounted state at a charge of −3 misses being stable by 1.69 eV. The formation energy in mid-gap is then 2.98 eV, under the conditions of growth that favour the defect most."]}, "run_times": {"this_property": ["Our DFT code, r²SCAN single point (20 atoms, 24 k-points): 15 s on 4 vCPUs (Intel Xeon).", "Our DFT code, HSE06 single point with band energies (20 atoms, 24 k-points, bands at 3 k-points): 2.1 min on 16 vCPUs (Intel Xeon).", "Our DFT code, r²SCAN single point with band energies (20 atoms, 50 k-points, bands at 4 k-points): 18 s on 4 vCPUs (Intel Xeon).", "Our DFT code, r²SCAN DFPT Γ-point phonons, permittivity and Born charges with their ground state (20 atoms, 24 k-points, further k-points of its own for the field's response): 99 s on 16 vCPUs (Intel Xeon).", "pydefect, finite-size charge corrections, 19 runs: 2 to 4 s each on 4 vCPUs, summing to 53 s.", "Its runs, timed or not, include those on the perfect crystal, and any on an element, but not those behind its hull of competing phases."]}}